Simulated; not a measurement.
{"formula": "BaRuO3", "space_group": "P3m1", "property": "band gap and magnetic moments under pressure", "method": {"name": "r²SCAN, from cells of slightly less and more volume with the shape and atoms relaxed, at 0 K", "program": "dft", "known_error": "In our tests of r²SCAN on nine mostly stiff crystals without moments, the gap's dE/d ln V was on average 1.0 eV from the measured one and its dE/dP 7 meV per GPa, though a soft crystal's error per GPa can be many times that, and those tests say nothing of a magnet's slopes."}, "notes": ["The remaining notes are on the crystal's structure and ground state.", "r²SCAN can choose the wrong magnetic order, or give one to a crystal that really has none."], "caution": "Some of these results are doubtful; see the notes after them.", "values": {"gap_slope_with_pressure_meV_per_GPa": -18.7, "gap_slope_with_log_volume_eV": 1.31, "least_direct_gap_slope_with_log_volume_eV": 0.54, "log_moment_slope_with_log_volume": 0.78, "hydrostatic_bulk_modulus_GPa": 70.3}, "structure": {"cell": {"a": 5.76, "c": 5.094}, "sites": [["Ba", "1a", 0, 0, 0], ["Ba", "1b", "1/3", "2/3", 0.4937], ["Ru", "1c", "2/3", "1/3", 0.1703], ["Ru", "1c", "2/3", "1/3", 0.6968], ["O", "3d", 0.5068, 0.4932, 0.9312], ["O", "3d", 0.8151, 0.1849, 0.4317]], "relaxed_in": "r²SCAN", "starting_structure": "a calculated one from the Alexandria database"}, "ground_state": {"method": "r²SCAN", "program": "dft", "energy_above_hull_meV_per_atom": 27, "band_gap_eV": 0.39, "magnetic_order": "antiferromagnetic", "kind_of_order_is_decided_in_this_method": false}, "notes_on_the_results": {"notes": ["With 1% less and more volume (steps of 0.01 in ln V), and the shape and atoms relaxed, in the same magnetic order, the pressure changes by +0.72 and −0.68 GPa, which is a bulk modulus of 70.3 GPa. Each 1% of volume changes a by 0.38% and c by 0.25%.", "The r²SCAN gap changes by −14 meV when squeezed and by +13 meV when stretched, so dE/d ln V is 1.31 eV and dE/dP is −18.7 meV per GPa.", "The least direct gap changes by −6 meV when squeezed and by +5 meV when stretched, so its dE/d ln V is 0.54 eV and its dE/dP is −7.7 meV per GPa.", "The integral of the spin density's size, which is 0.23 μB per atom, changes by −0.77% when squeezed and by +0.80% when stretched, so d ln m/d ln V is 0.78.", "In this method a strain lowers the structure's energy, so it is mechanically unstable, and these results are for it with its symmetry kept.", "A slope of under 1 eV in the volume is within the method's error, so even its sign is unsure.", "The remaining notes are on the crystal's structure and ground state.", "The crystal lies 27 meV per atom above another structure of this formula, one from the Materials Project in space group P6_3/mmc.", "The magnetic order is undecided, since the states that were compared may fill their orbitals differently.", "Without a U, the gap in r²SCAN of a compound with moments on an open d shell can be several times too narrow.", "The ground state leaves out spin–orbit coupling, which is strong on Ru, and can change or remove the moments, and with them the order and any gap."]}, "run_times": {"this_property": ["r²SCAN relaxation in a fixed cell, 7 runs (20 atoms, 144 k-points, spin-polarised): from 37 s (1 step) to 1.7 min (7 steps) on 16 vCPUs (AMD EPYC), summing to 8.3 min.", "r²SCAN single point with band energies, 3 runs (20 atoms, 144 k-points, bands at 43 k-points, spin-polarised): 39 to 62 s each on 16 vCPUs (AMD EPYC), summing to 2.6 min.", "Together these used 2.9 vCPU-hours."]}}